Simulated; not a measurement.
{"formula": "La3Co2Ni4", "space_group": "C2/m", "property": "orbital make-up of the electronic states", "method": {"name": "r²SCAN, with Löwdin's projections of the states", "program": "our DFT code", "known_error": "In our tests on 61 crystals, our DFT code and VASP agreed within 0.05 eV on a centre and 1 point on a share nine times in ten, but another choice of orbitals often changes a share by 10 to 60% of itself, and typically moves a centre by 0.1 eV, or by 0.3 for an early metal's d and 0.7 for a metal's p."}, "notes": ["Our DFT code projects the states on free atoms' orbitals, made orthogonal by Löwdin's method, and our own script averages over energy, so counts and shares are approximate.", "A shell's centre is the mean energy of the middle 80% of its filled states, over all its element's atoms, and its marks are the means around their 10% and 90% points. Its count includes its share of the bonds, so a formally empty shell has one too.", "Energies are from the Fermi level, and states are counted down to −12 eV, or −17 for La 5d. A shell may have gaps between its marks, so its centre is a mean and needn't be a level. Weight in a distant band can pull a mark far out, and the centre too.", "Densities of states are of both spins, and are converged to about 5%, except beside narrow peaks and in dips. Those at the Fermi level are averaged over about 0.1 eV, so beside a steep edge they take in its tail.", "The rest of the states lies in shells that aren't named, such as most elements' outer s, or in no orbital, as between the atoms. Most metals' empty p shells aren't projected on, so their neighbours' counts and shares take in part of that weight.", "The d shell of La is wide enough to take in part of the neighbours' states, so its weight in the filled states and at the Fermi level can be too high.", "The f shell of La is empty in the free atom, so its count is mixed in from other states, and its weight in the filled states and at the Fermi level depends much on the projection.", "The remaining notes are on the crystal's structure and ground state.", "r²SCAN puts the magnetic metals Cr, Fe and Co too low in energy beside many of their compounds, so one that has been made can seem unstable, most of all where that element is among its competing phases.", "r²SCAN can give a metal moments that are too large, or that the real one lacks, and can choose the wrong order."], "values": {"filled_shells": {"La 5d": {"electrons_per_atom": 2.3, "centre_eV": -2.33, "lower_mark_eV": -4.3, "upper_mark_eV": -0.6}, "La 4f": {"electrons_per_atom": 0.2, "centre_eV": -1.69, "lower_mark_eV": -3.2, "upper_mark_eV": -0.4}, "Co 3d": {"electrons_per_atom": 7.8, "centre_eV": -2.22, "lower_mark_eV": -3.7, "upper_mark_eV": -0.6}, "Ni 3d": {"electrons_per_atom": 8.8, "centre_eV": -1.98, "lower_mark_eV": -3.1, "upper_mark_eV": -0.8}}, "states_at_the_fermi_level_per_eV_per_atom": 0.49, "mean_states_per_eV_per_atom_in_ranges_from_the_fermi_level": {"−1.5 to 0 eV": 1.37, "−0.3 to 0 eV": 0.82, "0 to 0.3 eV": 0.45, "0 to 1.5 eV": 0.94}, "shares_at_the_fermi_level_percent": {"Ni 3d": 31, "Co 3d": 25, "La 5d": 25, "La 4f": 2, "the rest": 17}, "states_at_the_fermi_level_per_eV_per_atom_of_its_element": {"La 5d": 0.37, "La 4f": 0.037, "Co 3d": 0.56, "Ni 3d": 0.34}}, "structure": {"cell": {"a": 10.827, "b": 4.038, "c": 8.122, "beta": 99.58}, "sites": [["La", "2a", 0, 0, 0], ["La", "4i", 0.3334, 0, 0.3291], ["Co", "4i", 0.3924, 0, 0.716], ["Ni", "4i", 0.0583, 0, 0.3843], ["Ni", "4i", 0.2794, 0, 0.9428]], "relaxed_in": "r²SCAN", "starting_structure": "a calculated one from the Alexandria database"}, "ground_state": {"method": "r²SCAN", "program": "our DFT code", "energy_above_hull_meV_per_atom": 80, "magnetic_order": "antiferromagnetic"}, "notes_on_the_results": {"notes": ["Within 1.5 eV of the Fermi level the density of states, per eV and atom and averaged over about 0.1 eV, is highest (2.18) at the lower end of that range. Within 1.5 eV of the Fermi level it is lowest (0.45) at +0.15 eV."]}, "run_times": {"this_property": ["Our DFT code, r²SCAN single point with density of states (18 atoms, 10×10×10 k-mesh, 17×17×17 k-mesh for the density of states, spin-polarised): 17 min on 16 vCPUs (AMD EPYC)."]}}